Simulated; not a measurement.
{"formula": "PrRhO3", "space_group": "Pnma", "property": "Bader charges", "method": {"name": "r²SCAN, with Bader's analysis of the density", "program": "our DFT code", "known_error": "In our tests on ten compounds of lanthanides with 4f in the core, our DFT code's charge on the lanthanide was 0.03 to 0.08 e higher than VASP's, and no other element's differed by more."}, "notes": ["A Bader charge is not an oxidation state: in a salt it's usually smaller, and in an alloy it also counts how the atoms share the space.", "Our own script averages the atoms' charges, and gives any maximum of the density on a bond between two like atoms of a non-metal or metalloid to those atoms.", "The remaining notes are on the crystal's structure and ground state.", "Pr is calculated as trivalent, with its 4f electrons held in the core, so their moment and levels are left out. Its PAW file is pslibrary's, regenerated with an added f projector that was set by agreement with VASP.", "Pr's filled 4f level can really lie above the anions' bands, and narrow the gap greatly."], "caution": "The crystal's structure or ground state is in some doubt; see the notes after the results.", "structure": {"cell": {"a": 5.819, "b": 7.847, "c": 5.418}, "sites": [["Pr", "4c", 0.072, 0.25, 0.4781], ["Rh", "4a", 0, 0, 0], ["O", "4c", 0.4709, 0.25, 0.6026], ["O", "8d", 0.1984, 0.5506, 0.6895]], "relaxed_in": "r²SCAN", "starting_structure": "a measured one from the Crystallography Open Database"}, "values": {"mean_charges_e": {"Pr": 2.23, "Rh": 1.31, "O": -1.18}, "mean_basin_volumes_Å3": {"Pr": 16.0, "Rh": 11.7, "O": 11.4}}, "ground_state": {"method": "r²SCAN", "program": "our DFT code", "energy_above_hull_meV_per_atom": 0, "magnetic_order_without_4f_moments": "none"}, "notes_on_the_results": {"notes": ["The remaining notes are on the crystal's structure and ground state.", "In our tests on compounds of Rh, Ir, Pd, Pt or Au with oxygen or a halogen, so narrow a gap in r²SCAN was typically 45 to 65% narrower than HSE06's, which may itself be too wide."]}, "run_times": {"this_property": ["Our DFT code, r²SCAN single point with Bader charges (20 atoms, 160 k-points): 42 s on 4 vCPUs (AMD EPYC)."]}}